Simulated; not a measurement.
{"formula": "GaAs", "space_group": "F-43m", "property": "point defect", "of": {"defect": "Pb on Ga's site"}, "method": {"name": "r²SCAN supercell at one k-point, searched from several starting structures in PBEsol, corrected for its size, and set against HSE06's band edges, with the energies of the states that are stable or nearly so from a larger supercell of 128 atoms", "program": "VASP 6.6.1, with our DFT code for the band edges and the permittivity, and pydefect 0.10.1 for the correction", "known_error": "This sort of defect wasn't checked systematically, but donors' levels deeper than 0.1 eV were 0.4 eV from measured ones on average, and anion vacancies' 0.6 eV; formation energies were 0.5 eV off for Schottky and Frenkel pairs, nearly all in halides, and a like calculation of neutral oxygen vacancies was 0.8 eV off; those tests had no larger supercell."}, "notes": ["Charges from +1 to −1 were calculated, in a supercell of 54 atoms whose images lie 12.0 Å apart. There, at one mean-value k-point, away from Γ, VASP relaxed eleven defect structures with PBEsol, and then, with r²SCAN, the best at each charge that the defect held. A relaxation stops, often at its first step in the second functional, once it is predicted to gain under 4 meV more in the first or 8 meV in the second, and that gain is counted. One that runs out of steps may have up to 50 meV left. The size correction (after Kumagai and Oba) uses a static permittivity of 13.6.", "Spin–orbit coupling is left out, and could move a level in the 6p shell of Pb by half an eV or more, though hardly one in its 6s shell.", "Only the nearest neighbours are listed, so longer bonds may be left out."], "caution": "Some of these results are doubtful; see the notes after them.", "values": {"host_band_gap_eV": 1.35, "stable_charges": [1, 0], "transition_levels": [{"charges": "+1/0", "above_valence_band_eV": 1.18, "below_conduction_band_eV": 0.17}], "formation_energy_with_fermi_level_at_valence_band_top_eV": {"+1": 0.29, "0": 1.48, "-1": 2.96}, "formation_energy_with_fermi_level_in_mid_gap_eV": 0.97, "growth_for_these_energies": {"favours_the_defect": "most", "chemical_potentials_from_elements_at_0_K_eV": {"Pb": -0.19, "Ga": -0.9}, "in_equilibrium_with": ["solid Pb₃As₂ from Alexandria", "solid PbAs₇ (structure by analogy)"]}, "unpaired_electrons": {"+1": 0, "0": 1}, "capture_of_a_carrier": {"charge_before": 0, "captures": "hole", "zero_phonon_line_eV": 1.18, "relaxation_energy_eV": 0.14, "mean_phonon_energy_meV": 26, "huang_rhys_factor": 5.3, "classical_barrier_to_nonradiative_capture_eV": 2.03, "emission_peak_if_radiative_eV": 1.05, "emission_width_at_300_K_eV": 0.2}}, "measured": ["Measured on GaAs (F-43m): defect level below the conduction band 0.00577 eV (for Pb, donor).", "Measured on GaAs (F-43m): defect level below the conduction band 5.752 meV, or 0.005752 eV (for Pb, donor, Ga site)."], "structure": {"cell": {"a": 5.666}, "sites": [["Ga", "4a", 0, 0, 0], ["As", "4c", 0.25, 0.25, 0.25]], "relaxed_in": "r²SCAN", "starting_structure": "a measured one from the Crystallography Open Database"}, "ground_state": {"method": "r²SCAN", "program": "our DFT code", "energy_above_hull_meV_per_atom": 0, "magnetic_order": "none"}, "notes_on_the_results": {"notes": ["Aligned by the mean electrostatic potential, HSE06's valence-band top lies 0.16 eV below r²SCAN's, and its conduction-band bottom 0.25 eV above r²SCAN's, whose gap is 0.94 eV with the supercell's settings. Unless it is said below, a deep level stays put while those edges move, so its depth changes by that edge's shift.", "With r²SCAN, VASP also relaxed the states that are stable or nearly so in a larger supercell, of 128 atoms whose images lie 16.0 Å apart, and corrected them likewise. That changed their energies by −0.01 eV at +1, −0.14 eV at 0 and −0.09 eV at −1. The results include those changes, while the structures, the relaxation that follows a capture and any other state's energy are the first cell's. Counting from the valence-band top, the first cell alone gave (+1/0) at 1.31 eV. A still larger cell might move (+1/0) by up to as much again, either way.", "No negative state was found to be stable in the gap (though the crossing (0/−1) lies only 0.13 eV inside the conduction band).", "At a charge of +1, it has 4 As at 2.66 Å, where Ga had 4 As at 2.45 Å. At a charge of 0, with one unpaired electron and 80% of the atoms' spin on one Pb and four As, it has 4 As at 2.71 Å, where Ga had 4 As at 2.45 Å.", "At a charge of −1 it or the atoms near it can rearrange, but the best such structure that was found misses being stable by 0.13 eV where it comes nearest: it has 4 As at 2.76 to 3.03 Å, where Ga had 4 As at 2.45 Å, and lies 0.6 Å off the site, and one As atom has moved 1.2 Å away from the defect's site.", "At a charge of 0 the defect can capture a hole from the valence-band top, which frees 1.18 eV. The atoms then move, by 1.7 amu^½ Å in mass-weighted distance, and give 0.14 eV to phonons, so the emission peaks at 1.05 eV. Of that relaxation, 0.03 eV is the correction for the cell's size, mostly for the ions' polarisation beyond it. The motion and its forces are only those within the cell. By the forces that set off that motion, the phonons' mean energy is 26 meV, and so the Huang–Rhys factor is 5.3. That makes the band 0.14 eV wide at half its height in the cold, and 0.20 eV at 300 K. The two states' parabolas cross 2.0 eV up, which is the classical barrier to capture without light. Any error in HSE06's gap passes into these energies. Stiff modes rule the phonons' mean energy, so the Huang–Rhys factor is a lower bound. In our tests in GaN, this method's emission peaks were 0.15 to 0.9 eV too low.", "These further numbers aren't settled. At a charge of 0 the search for a trapped electron found one that is bound by 0.01 eV, but only 22% of it lies on its leading atom. The distortion that traps the electron costs 0.18 eV, so that its light would peak at 1.16 eV.", "The functionals r²SCAN, HSE06 and DD-RSH-CAM agree that this defect can turn positive (a donor level), and that it is stable at a charge of +1 and 0. A level counts here however deep it is, and needn't dope the crystal. Further charges may be stable in HSE06. The one level that can be compared is (+1/0): r²SCAN and DD-RSH-CAM put it 87% and 93% of the way up their gaps, and differ by 6% of the gap. Levels that aren't settled in HSE06 are left out of this comparison, and the functionals may differ more on those. These results aren't independent: each hybrid starts from r²SCAN's structures and spins and tries no other charge, and r²SCAN takes HSE06's band edges.", "Across a series of dopants on Ga's site in this crystal, r²SCAN, HSE06 and DD-RSH-CAM mostly agree on the trend of the levels that all three give as values. Among 19 dopants, 142 pairs of those levels have the same charges and lie at least 5% of the gap apart in some functional, and all three put 128 of these pairs in the same order. That leaves out any level that one of them doesn't settle, on which they may agree less. On whether a dopant can turn positive, negative, both or neither anywhere in the gap, they agree for 26 of the 29 whose stable charges all three give.", "The remaining notes are on the crystal's structure and ground state.", "At its size, the gap in r²SCAN is typically 20 to 40% too narrow, by our tests, and can be under half the real one."]}, "run_times": {"this_property": ["Our DFT code, r²SCAN single point (2 atoms, 6×6×6 k-mesh): 3 s on 4 vCPUs (AMD EPYC).", "Our DFT code, HSE06 single point with band energies (2 atoms, 7×7×7 k-mesh, bands at 1 k-point): 8 s on 16 vCPUs (AMD EPYC).", "Our DFT code, r²SCAN single point with band energies (2 atoms, 7×7×7 k-mesh, bands at 4 k-points): 4 s on 4 vCPUs (AMD EPYC).", "Our DFT code, r²SCAN DFPT Γ-point phonons, permittivity and Born charges with their ground state (2 atoms, 8×8×8 k-mesh, further k-points of its own for the field's response): 16 s on 4 vCPUs (Intel Xeon).", "pydefect, finite-size charge corrections, 20 runs: 2 to 4 s each on 4 vCPUs, summing to 52 s.", "Its runs, timed or not, include those on the perfect crystal, and any on an element, but not those behind its hull of competing phases."]}}